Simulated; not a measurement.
{"formula": "Mg3VBr8", "space_group": "R-3m", "property": "relaxed structure and formation energy", "method": {"name": "r²SCAN+U+rVV10 (U = 1 eV on V)", "program": "dft", "known_error": "On oxides and halides with a U in our tests, it missed measured formation enthalpies by 0.03 eV per atom and volumes by 2% on average. Its competing phases and elements may have used any of our builds. Put on one zero, their energies agreed within 0.13 meV per atom in nine of ten, but about one magnetic run in fifty ended in another state."}, "notes": ["A learned potential took the relaxation's first steps, and DFT finished it. No distortion of lower symmetry was looked for, except any that an order of spins or orbitals brings, so the crystal may be unstable against one.", "The hull is built from a list of measured and predicted phases of these elements, in the same method. Most of those were relaxed by a learned potential and then loosely by DFT, which in a few left the potential's cell as it was.", "The energies of the metals with a U, and of O₂, F₂ and Cl₂, each have a shift that is fitted to measured formation enthalpies.", "A label such as Br1 counts that element's sites, in the structure's order.", "The formation energy is relative to hcp Mg, V's fitted energy and solid Br₂.", "Our list of phases has no other structure of this formula, so none was compared.", "Its gap is called direct or indirect in the zone of the magnetic cell, which is twice as large as the crystal's primitive cell and folds its bands.", "In our tests on five chlorides and bromides, the gap in r²SCAN with a U was up to 1.5 eV too narrow.", "r²SCAN+U+rVV10 can choose the wrong magnetic order, or give one to a crystal that really has none."], "structure": {"cell": {"a": 7.638, "c": 18.792}, "sites": [["Mg", "9d", 0.5, 0, 0.5], ["V", "3b", 0, 0, 0.5], ["Br", "6c", 0, 0, 0.2465], ["Br", "18h", 0.1658, 0.8342, 0.5796]], "relaxed_in": "r²SCAN+U+rVV10 (U = 1 eV on V)", "before_relaxation": {"source": "a calculated one from the Alexandria database", "space_group": "R-3m", "cell": {"a": 7.725, "c": 21.331}, "sites": [["Mg", "9d", 0.5, 0, 0.5], ["V", "3b", 0, 0, 0.5], ["Br", "6c", 0, 0, 0.2376], ["Br", "18h", 0.1641, 0.8359, 0.5699]]}}, "values": {"formation_energy_eV_per_atom": -1.585, "energy_above_hull_meV_per_atom": 0, "band_gap_eV": 3.22, "gap_is_direct": true, "least_direct_gap_eV": 3.22, "density_g_per_cm3": 4.0, "volume_Å3_per_atom": 26.37, "magnetic_order": "antiferromagnetic", "kind_of_order_is_decided_in_this_method": true, "net_moment_μB_per_formula_unit": 0.0, "dimensions_of_bonding": 2, "is_polar": false, "nearest_neighbours_Å": {"V–Br": 2.65, "Mg–Br": 2.67}, "neighbours": {"Mg": "6 Br at 2.67 Å [MgBr₆ octahedron]", "V": "6 Br at 2.65 Å [VBr₆ octahedron]", "Br1": "3 Mg at 2.67 Å", "Br2": "1 V at 2.65 Å and 2 Mg at 2.67 Å"}, "shortest_distances_of_other_pairs_Å": {"Mg–Mg": 3.82, "Mg–V": 3.82}, "lowest_mixture_of_other_formulas": [{"formula": "Mg2VBr6", "space_group": "P-31m", "share_of_atoms": 0.75, "formation_energy_eV_per_atom": -1.544, "structure_is_by_analogy": true}, {"formula": "MgBr2", "space_group": "P-3m1", "share_of_atoms": 0.25, "formation_energy_eV_per_atom": -1.71, "structure_is_from": "the Materials Project"}], "energy_above_that_mixture_meV_per_atom": 0}, "notes_on_the_results": {"notes": ["Through its 6 Br, Mg shares edges with 4 Mg and 2 V. Through its 6 Br, V shares edges with 6 Mg.", "The strongest bonds, judged by their lengths, form layers, and the shortest contact between those is Br–Br at 3.94 Å.", "The spins lie 7.6 Å or more apart and hardly couple, so they would be paramagnetic at all but the lowest temperatures.", "Occupations of the d shells' natural orbitals, out of 1 for each spin, with U = 1 eV on V: V, majority 0.99 × 3, 0.17 × 2 and minority 0.13 × 2, 0.03 × 3."]}, "run_times": {"relaxation_and_ground_state": ["The learned potential PET-OMat, first guess at the structure, which DFT may not use (12 atoms): 8 s on 4 vCPUs (AMD EPYC).", "r²SCAN+U+rVV10 single point, 5 runs (12 atoms): from 5 s (3×3×3 k-mesh, light settings) to 14 s (4×4×4 k-mesh, spin-polarised, light settings) on 4 vCPUs (AMD EPYC), summing to 48 s.", "r²SCAN+U+rVV10 single point, 9 runs (spin-polarised, light settings): from 6 s (12 atoms, 108 k-points) to 16 s (24 atoms, 64 k-points) on 16 vCPUs, summing to 87 s.", "r²SCAN+U+rVV10 relaxation, 5 runs (spin-polarised): from 7 s (12 atoms, 3×3×3 k-mesh, 2 steps) to 22 s (24 atoms, 64 k-points, 2 steps) on 16 vCPUs (AMD EPYC), summing to 59 s.", "r²SCAN+U+rVV10 single point with band energies, 2 runs (24 atoms, 64 k-points, spin-polarised): 13 s (bands at 5 k-points) and 34 s (bands at 53 k-points) on 16 vCPUs (AMD EPYC).", "Together these used 55 vCPU-minutes."]}}